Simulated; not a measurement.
{"formula": "SrYIn4O8", "space_group": "R3m", "property": "optical response and colour of a metal", "method": {"name": "r²SCAN", "program": "dft", "known_error": "In our tests on 21 metals, its reflectance near 633 nm missed the measured one by 4 percentage points in the median, but by 19 to 28 in copper, TiN and AuAl₂, and in an earlier test by 38 in VN."}, "notes": ["The spectrum is that of independent particles, without local fields or spin–orbit coupling. The free electrons' damping isn't calculated, but taken as 0.1 eV. The transitions between bands are smeared by 0.1 eV, and their lifetimes, which would smooth peaks and dips, are left out.", "A reflectance is a flat surface's at normal incidence, and the colour is that of its mirror reflection in daylight. They and ε are means over polarisations. The film is free-standing and has that mean ε, and the sunlight is AM1.5G. The sphere is far smaller than the wavelength, and a value for a range is a mean over photon energy. The dip is the lowest clear local minimum from 390 to 750 nm, and its place is only rough.", "The lowest plasmon is taken as the first energy at which ε₁ rises through zero with an ε₂ under 2, or under 5 if that zero is sharp. The strongest peak of energy loss can lie far higher."], "values": {"unscreened_plasma_energy_of_free_electrons_eV": 2.36, "least_unscreened_plasma_energy_over_polarisations_eV": 2.15, "polarisation_of_plasmon_and_onset": "along c", "lowest_plasmon_eV": 1.19, "interband_onset_eV": 1.4, "width_of_clear_window_above_plasmon_eV": 0.21, "reflectance_percent": {"450 nm": 8, "550 nm": 4, "633 nm": 9, "650 nm": 12}, "permittivity_at_633_nm": {"ε1": 1.2, "ε2": 1.7}, "dip_in_reflectance": {"wavelength_nm": 560, "reflectance_percent": 4}, "interband_ε2": {"0.5 eV": 0.0, "0.75 eV": 0.0, "1 eV": 0.0, "1.25 eV": 0.16, "1.5 eV": 2.6, "2 eV": 1.4, "3 eV": 0.3, "5 eV": 1.8}, "colour_CIELAB": {"L*": 27, "a*": 14, "b*": -11, "C*": 18}, "sunlight_absorbed_by_an_opaque_piece_percent": 80, "daylight_through_a_10_nm_film_percent": 92, "width_of_hyperbolic_range_eV": 0.13, "absorption_of_a_small_sphere_in_water_um2_per_um3": {"400 to 700 nm": 5.7, "700 to 1350 nm": 9.8}, "mean_interband_ε2_from_800_to_2500_nm": 0.37}, "structure": {"cell": {"a": 6.643, "c": 16.597}, "sites": [["Sr", "3a", 0, 0, 0], ["Y", "3a", 0, 0, 0.3729], ["In", "3a", 0, 0, 0.7497], ["In", "9b", 0.1652, 0.8348, 0.2082], ["O", "3a", 0, 0, 0.1433], ["O", "3a", 0, 0, 0.6105], ["O", "9b", 0.155, 0.845, 0.4641], ["O", "9b", 0.189, 0.811, 0.9498]], "relaxed_in": "r²SCAN", "starting_structure": "a calculated one from the Alexandria database"}, "ground_state": {"method": "r²SCAN", "program": "dft", "energy_above_hull_meV_per_atom": 120, "magnetic_order": "none"}, "notes_on_the_results": {"notes": ["The free electrons' plasma energy is 2.36 eV (2.2 across c and 2.7 along c). The plasmon is given for light polarised along c, where the crystal conducts best. With the transitions between bands, the lowest plasmon lies at 1.19 eV, where that polarisation's ε₁ rises through zero and ε₂, with the free electrons' part, is 0.72. By axis, the lowest plasmons are: 0.95 eV across c and 1.19 eV along c.", "Up to 8 eV, the mean ε₂ of the transitions between bands has local peaks of 3.4 at 1.6 eV, 1.4 at 4.0 eV and 2.9 at 5.2 eV. For light polarised along c, the ε₂ of the transitions between bands first reaches 1 at 1.40 eV. It stays under 1 from the plasmon up to 1.40 eV, which is a clear window of 0.21 eV.", "At 633 nm, depending on the polarisation, it reflects 11% across c and 7% along c, a contrast of 4 points.", "Between 0.5 and 5 eV, a small sphere of it in water absorbs with its most prominent peak at 0.74 eV, where its cross-section for each volume is 48 μm² per μm³ and ε is −3.4 + 1.1i for the polarisation that absorbs most. The sphere's plasmon needs ε₁ near −3.5 and a small ε₂.", "From 1.00 eV to 1.13 eV the crystal is hyperbolic: ε₁ is negative for one polarisation and positive for another, and in both larger in size than ε₂. The loss matters least at 1.05 eV, where ε is 1.1 + 0.40i across c and −1.8 + 0.68i along c. Its lower end is set by the positive ε₁, and just beyond it ε is 0.46 + 0.47i across c. Its upper end is set by the negative ε₁, and just beyond it ε is −0.54 + 0.67i along c.", "The remaining notes are on the crystal's structure and ground state.", "The ground state's Fermi level lies about 2.0 eV above a gap of about 1.3 eV, with 1 electron between them for every 14 atoms, and about 0.5 eV below a gap of about 0.6 eV, with 1 hole between them for every 14 atoms."]}, "run_times": {"this_property": ["r²SCAN single point with independent-particle optics (14 atoms, 7×7×7 k-mesh, 136 bands, k·p interpolation between the k-points): 81 s on 4 vCPUs (AMD EPYC)."]}}